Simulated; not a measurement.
{"formula": "Sc2O2Te", "space_group": "I4/mmm", "property": "Seebeck coefficient against doping and temperature", "of": {"carriers": "holes"}, "method": {"name": "Boltzmann equation at a constant relaxation time, on r²SCAN's bands with spin–orbit coupling", "program": "The DFT code and BoltzTraP2 26.3.1", "known_error": "In our tests on 18 doped crystals with gaps under 1 eV in r²SCAN, it missed 76 measured coefficients by 24 μV/K in the median, and nine in ten by under 100."}, "notes": ["BoltzTraP2 interpolated the bands from 702 k-points that symmetry leaves distinct, and misses further points near the edges by about 1 meV.", "The undoped values hang on the gap, and the coefficient above all on the assumption that electrons and holes have the same relaxation time.", "Each mass is that of one parabolic band with as many holes and the same conductivity or Seebeck coefficient. Those are of the holes alone, and count the undoped crystal's own among them.", "While one sign of carrier conducts, the coefficient depends on how the relaxation time changes with energy, and not on its length. The second set of values has scattering in proportion to the density of states, which in doped crystals missed measurements by more, nearly always falling short, and sometimes had the wrong sign.", "The highest power factor is sought among the dopings of 10¹⁷ to 10²¹ per cm³ that give the coefficient the carriers' own sign, and leave the Fermi level within 0.5 eV of the gap.", "Doping only moves the Fermi level in the static crystal's bands, which is crude at 10²¹ per cm³. Phonon drag and polarons are left out, and whether the crystal can be so doped or so heated isn't calculated."], "caution": "Some of these results are doubtful; see the notes after them.", "values": {"net_doping_per_cm3": [1e+18, 1e+19, 1e+20, 1e+21], "seebeck_coefficient_microvolt_per_K": {"300 K": [598, 408, 212, 48], "600 K": [281, 347, 273, 91], "900 K": [212, 227, 269, 124]}, "seebeck_coefficient_with_scattering_by_density_of_states_microvolt_per_K": {"300 K": [575, 384, 197, 42], "600 K": [282, 341, 260, 78], "900 K": [203, 217, 254, 105]}, "seebeck_coefficient_by_axis_microvolt_per_K": {"a": {"300 K": [599, 408, 213, 48], "600 K": [280, 347, 273, 91], "900 K": [211, 226, 269, 124]}, "c": {"300 K": [584, 393, 199, 41], "600 K": [350, 373, 260, 80], "900 K": [282, 287, 272, 112]}}, "conductivity_over_relaxation_time_1e18_per_ohm_m_s": {"300 K": [0.07, 0.69, 6.8, 64], "600 K": [0.81, 1.1, 6.7, 63], "900 K": [3.8, 4.0, 7.8, 61]}, "conductivity_over_relaxation_time_by_axis_1e18_per_ohm_m_s": {"a": {"300 K": [0.1, 1.0, 10, 94], "600 K": [1.2, 1.7, 9.8, 93], "900 K": [5.6, 6.0, 12, 91]}, "c": {"300 K": [0.004, 0.039, 0.38, 2.9], "600 K": [0.038, 0.056, 0.34, 2.8], "900 K": [0.16, 0.17, 0.36, 2.7]}}, "undoped_seebeck_coefficient_microvolt_per_K": {"300 K": 437, "600 K": 267, "900 K": 210}, "undoped_seebeck_coefficient_with_scattering_by_density_of_states_microvolt_per_K": {"300 K": 463, "600 K": 270, "900 K": 201}, "undoped_seebeck_coefficient_by_axis_microvolt_per_K": {"a": {"300 K": 436, "600 K": 266, "900 K": 209}, "c": {"300 K": 479, "600 K": 343, "900 K": 282}}, "undoped_conductivity_over_relaxation_time_1e18_per_ohm_m_s": {"300 K": 0.011, "600 K": 0.79, "900 K": 3.8}, "undoped_conductivity_over_relaxation_time_by_axis_1e18_per_ohm_m_s": {"a": {"300 K": 0.016, "600 K": 1.2, "900 K": 5.6}, "c": {"300 K": 0.00062, "600 K": 0.037, "900 K": 0.16}}, "undoped_carriers_of_each_sign_per_cm3": {"300 K": 1.2e+17, "600 K": 9.3e+18, "900 K": 4.6e+19}, "fermi_level_below_the_valence_band_top_eV": {"300 K": [-0.12, -0.06, 0.01, 0.16], "600 K": [-0.17, -0.15, -0.04, 0.16], "900 K": [-0.17, -0.16, -0.09, 0.14]}, "conductivity_mass_in_electron_masses": {"300 K": [0.41, 0.41, 0.41, 0.44], "600 K": [0.43, 0.43, 0.43, 0.45], "900 K": [0.44, 0.44, 0.44, 0.46]}, "seebeck_mass_in_electron_masses": {"300 K": [2.4, 2.4, 2.3, 1.6], "600 K": [2.0, 2.0, 1.9, 1.6], "900 K": [1.8, 1.8, 1.8, 1.6]}, "highest_power_factor_over_relaxation_time_1e10_W_per_m_K2_s": {"300 K": 33, "600 K": 66, "900 K": 100}, "doping_at_that_power_factor_per_cm3": {"300 K": 2e+20, "600 K": 4e+20, "900 K": 6e+20}, "seebeck_coefficient_at_that_power_factor_microvolt_per_K": {"300 K": 165, "600 K": 166, "900 K": 162}, "gap_of_these_bands_eV": 0.36}, "structure": {"cell": {"a": 3.712, "c": 11.776}, "sites": [["Sc", "4e", 0, 0, 0.3325], ["O", "4d", 0, 0.5, 0.25], ["Te", "2a", 0, 0, 0]], "relaxed_in": "r²SCAN", "starting_structure": "a calculated one from the Alexandria database"}, "ground_state": {"method": "r²SCAN", "program": "dft", "energy_above_hull_meV_per_atom": 47, "magnetic_order": "none"}, "notes_on_the_results": {"notes": ["The undoped crystal's own electrons and holes change the coefficient by 10 μV/K or more up to 10¹⁹ per cm³ at 600 K and up to 10²⁰ at 900 K, and the second set's often at heavier doping and lower temperature too. Those values hang on the gap, and on giving electrons and holes the same relaxation time. r²SCAN usually makes a gap too narrow. HSE06 gives these bands a gap of 0.55 eV.", "The bands have a gap of 0.36 eV, against a gap of 0.36 eV without spin–orbit coupling.", "Within 0.3 eV of their top, the valence bands have maxima at a point near k = (0.44, 0, 0) (4 valleys). Here k is in the reciprocal axes of the conventional cell. Valleys with a barrier of under 15 meV between them count as one.", "The values without an axis are for grains of all orientations side by side. It can conduct under 5% as well along c as it does at best, so the coefficient there is of little use, and a few carriers of the other sign can set it.", "The remaining notes are on the crystal's structure and ground state.", "Learned potentials relaxed some other structures of this formula and put them higher, and DFT didn't calculate them, so one may still be lower.", "In r²SCAN, a gap as narrow as this crystal's is often half the real one, or less."]}, "run_times": {"this_property": ["r²SCAN+SOC single point with band energies (5 atoms, 243 k-points, bands at 60 k-points): 17 s on 4 vCPUs (Intel Xeon).", "r²SCAN+SOC single point with band energies, 3 runs (5 atoms, 243 k-points): from 6 s to 9 s (both of those: bands at 252 k-points) on 16 vCPUs, summing to 22 s.", "BoltzTraP2, band interpolation and Boltzmann transport (5 atoms, 5 bands, 702 irreducible k-points): 27 s on 4 vCPUs (Intel Xeon).", "BoltzTraP2, band interpolation and search for valleys (5 atoms, 5 bands, 702 irreducible k-points): 25 s on 4 vCPUs (Intel Xeon).", "Together these used 10 vCPU-minutes."]}}